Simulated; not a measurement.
{"formula": "Na2SrCeO4", "space_group": "P2/m", "property": "relaxed structure and formation energy", "method": {"name": "r²SCAN", "program": "dft", "known_error": "On oxides and halides in our tests, it missed measured formation enthalpies by 0.07 eV per atom and volumes by 1% on average. Its competing phases and elements may have used any of our builds. Put on one zero, their energies agreed within 0.13 meV per atom in nine of ten, but about one magnetic run in fifty ended in another state."}, "notes": ["A learned potential took the relaxation's first steps, and DFT finished it. No distortion of lower symmetry was looked for, except any that an order of spins or orbitals brings, so the crystal may be unstable against one.", "The hull is built from a list of measured and predicted phases of these elements, in the same method. Most of those were relaxed by a learned potential and then loosely by DFT, which in a few left the potential's cell as it was.", "A label such as Na1 counts that element's sites, in the structure's order.", "The formation energy is relative to bcc Na, fcc Sr (ferromagnetic in r²SCAN, unlike the real metal; the moments lower that metal by about 8 meV per Sr atom), fcc Ce and O₂ molecules.", "Our list of phases has no other structure of this formula, so none was compared.", "The gap in r²SCAN is typically 20 to 30% too narrow, by our tests."], "values": {"formation_energy_eV_per_atom": -2.719, "energy_above_hull_meV_per_atom": 30, "cohesive_energy_eV_per_atom": 5.13, "band_gap_eV": 2.44, "gap_is_direct": false, "least_direct_gap_eV": 2.46, "density_g_per_cm3": 4.62, "volume_Å3_per_atom": 15.16, "magnetic_order": "none", "dimensions_of_bonding": 3, "is_polar": false, "nearest_neighbours_Å": {"Ce–O": 2.18, "Na–O": 2.48, "Sr–O": 2.48}, "neighbours": {"Na1": "6 O (4 at 2.61 and 2 at 2.78 Å) [NaO₆ octahedron, angles 86 to 94°]", "Na2": "6 O (2 at 2.48 and 4 at 2.51 Å) [NaO₆ octahedron, angles 82 to 98°]", "Sr": "6 O (4 at 2.48 and 2 at 2.50 Å) [SrO₆ octahedron, angles 78 to 102°]", "Ce": "6 O (2 at 2.18 and 4 at 2.35 Å) [CeO₆ octahedron, angles 81 to 99°]", "O1": "1 Ce at 2.18 Å, 2 Sr at 2.48 Å and 3 Na (2 at 2.51 and 1 at 2.78 Å)", "O2": "2 Ce at 2.35 Å, 3 Na (1 at 2.48 and 2 at 2.61 Å) and 1 Sr at 2.50 Å"}, "shortest_distances_of_other_pairs_Å": {"Na–Sr": 3.43, "Na–Ce": 3.43, "Na–Na": 3.57, "Sr–Sr": 3.57, "Ce–Ce": 3.57, "Sr–Ce": 3.57}, "lowest_mixture_of_other_formulas": [{"formula": "Na2CeO3", "space_group": "C2/c", "share_of_atoms": 0.75, "formation_energy_eV_per_atom": -2.673, "structure_is_from": "the Materials Project"}, {"formula": "SrO", "space_group": "Fm-3m", "share_of_atoms": 0.25, "formation_energy_eV_per_atom": -2.976, "structure_is_from": "the Materials Project"}], "energy_above_that_mixture_meV_per_atom": 30}, "structure": {"cell": {"a": 5.868, "b": 3.569, "c": 6.191, "beta": 110.7}, "sites": [["Na", "1a", 0, 0, 0], ["Na", "1f", 0, 0.5, 0.5], ["Sr", "1e", 0.5, 0.5, 0], ["Ce", "1g", 0.5, 0, 0.5], ["O", "2m", 0.2853, 0, 0.7246], ["O", "2n", 0.2779, 0.5, 0.2779]], "relaxed_in": "r²SCAN", "before_relaxation": {"source": "a calculated one from the Alexandria database", "space_group": "P2/m", "cell": {"a": 5.957, "b": 3.596, "c": 6.235, "beta": 110.61}, "sites": [["Na", "1a", 0, 0, 0], ["Na", "1f", 0, 0.5, 0.5], ["Sr", "1e", 0.5, 0.5, 0], ["Ce", "1g", 0.5, 0, 0.5], ["O", "2m", 0.2877, 0, 0.7246], ["O", "2n", 0.2806, 0.5, 0.279]]}}, "notes_on_the_results": {"notes": ["Through its 6 O, Na1 shares edges with 6 Na, 4 Sr and 2 Ce, and corners with 6 Ce. Through its 6 O, Na2 shares edges with 6 Na, 2 Sr and 4 Ce, and corners with 6 Sr. Through its 6 O, Sr shares edges with 6 Na, 2 Sr and 4 Ce, and corners with 6 Na. Through its 6 O, Ce shares edges with 6 Na, 4 Sr and 2 Ce, and corners with 6 Na.", "No moments survive from a start with parallel spins.", "The band gap is indirect, from the zone-boundary point k = (0.5, 0, 0) to the zone-boundary point k = (0.5, 0, −0.5). The least direct gap lies at the zone-boundary point k = (0.5, 0, 0). Here k is in the reciprocal axes of the conventional cell."]}, "run_times": {"relaxation_and_ground_state": ["The learned potential PET-MAD, first guess at the structure, which DFT may not use (8 atoms): 15 s on 4 vCPUs (AMD EPYC).", "r²SCAN single point, 2 runs (8 atoms): 10 s (80 k-points, spin-polarised) and 11 s (320 k-points) on 4 vCPUs (AMD EPYC).", "r²SCAN relaxation (8 atoms, 80 k-points, 5 steps): 14 s on 4 vCPUs (Intel Xeon).", "r²SCAN single point with band energies, 2 runs (8 atoms, 80 k-points): 8 s (bands at 163 k-points) and 12 s (bands at 33 k-points) on 4 vCPUs.", "Together these used 4.7 vCPU-minutes."]}}